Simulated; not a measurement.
{"formula": "BaCuScSe3", "space_group": "Cmcm", "property": "relaxed structure and formation energy", "method": {"name": "r²SCAN", "program": "dft", "known_error": "On compounds other than oxides and halides in our tests, it missed measured formation enthalpies by 0.06 eV per atom and volumes by 1.6% on average. Its competing phases and elements may have used any of our builds. Put on one zero, their energies agreed within 0.13 meV per atom in nine of ten, but about one magnetic run in fifty ended in another state."}, "notes": ["A learned potential took the relaxation's first steps, and DFT finished it. No distortion of lower symmetry was looked for, except any that an order of spins or orbitals brings, so the crystal may be unstable against one.", "The hull is built from a list of measured and predicted phases of these elements, in the same method. Most of those were relaxed by a learned potential and then loosely by DFT, which in a few left the potential's cell as it was.", "In our tests the cohesive energies of 22 transition metals missed by 0.4 eV per atom on average, and a compound carries its elements' errors in proportion.", "A label such as Se1 counts that element's sites, in the structure's order.", "The formation energy is relative to bcc Ba, fcc Cu, hcp Sc (ferromagnetic in r²SCAN, unlike the real metal; the moments lower that metal by about 40 meV per Sc atom) and trigonal Se.", "Our list of phases has no other structure of this formula, so none was compared.", "r²SCAN puts Cu's and Ag's filled d levels too high, so such a compound's gap is typically 0.6 to 1.1 eV too narrow, and can close."], "structure": {"cell": {"a": 4.061, "b": 13.928, "c": 10.247}, "sites": [["Ba", "4c", 0, 0.2525, 0.25], ["Cu", "4c", 0, 0.5329, 0.25], ["Sc", "4a", 0, 0, 0], ["Se", "4c", 0, 0.9345, 0.25], ["Se", "8f", 0, 0.3709, 0.5532]], "relaxed_in": "r²SCAN", "before_relaxation": {"source": "a calculated one from the Open Quantum Materials Database", "space_group": "Pnma", "cell": {"a": 10.305, "b": 4.085, "c": 13.869}, "sites": [["Ba", "4c", 0.2464, 0.25, 0.0015], ["Cu", "4c", 0.2519, 0.25, 0.2845], ["Sc", "4c", 0.4947, 0.25, 0.751], ["Se", "4c", 0.0545, 0.25, 0.3812], ["Se", "4c", 0.2459, 0.25, 0.6844], ["Se", "4c", 0.4519, 0.25, 0.3789]]}}, "values": {"formation_energy_eV_per_atom": -1.735, "energy_above_hull_meV_per_atom": 0, "cohesive_energy_eV_per_atom": 4.66, "band_gap_eV": 0.87, "gap_is_direct": false, "least_direct_gap_eV": 1.09, "density_g_per_cm3": 5.53, "volume_Å3_per_atom": 24.15, "magnetic_order": "none", "dimensions_of_bonding": 3, "is_polar": false, "nearest_neighbours_Å": {"Cu–Se": 2.42, "Sc–Se": 2.72, "Ba–Se": 3.25}, "neighbours": {"Ba": "8 Se (2 at 3.25, 4 at 3.34 and 2 at 3.52 Å)", "Cu": "4 Se (2 at 2.42 and 2 at 2.45 Å) and 4 Sc at 3.30 Å [CuSe₄ tetrahedron]", "Sc": "6 Se (2 at 2.72 and 4 at 2.77 Å) and 4 Cu at 3.30 Å [ScSe₆ octahedron, angles 86 to 94°]", "Se1": "2 Cu at 2.45 Å (112° apart), 2 Sc at 2.72 Å and 2 Ba at 3.25 Å", "Se2": "1 Cu at 2.42 Å, 2 Sc at 2.77 Å and 3 Ba (2 at 3.34 and 1 at 3.52 Å)"}, "shortest_distances_of_other_pairs_Å": {"Ba–Cu": 3.67}, "lowest_mixture_of_other_formulas": [{"formula": "BaSc2Se4", "space_group": "Pnma", "share_of_atoms": 0.583, "formation_energy_eV_per_atom": -2.126, "structure_is_by_analogy": true}, {"formula": "Cu3Se2", "space_group": "P-42_1m", "share_of_atoms": 0.208, "formation_energy_eV_per_atom": -0.191, "structure_is_from": "the Materials Project"}, {"formula": "BaSe", "space_group": "Fm-3m", "share_of_atoms": 0.167, "formation_energy_eV_per_atom": -2.389, "structure_is_from": "the Materials Project"}, {"formula": "Cu", "share_of_atoms": 0.042}], "energy_above_that_mixture_meV_per_atom": -56}, "notes_on_the_results": {"notes": ["The crystal's relaxation began in space group Pnma with 24 atoms in the primitive cell, and ended within 0.03 Å of the higher symmetry of space group Cmcm.", "Through its 8 Se, Ba shares faces with 2 Ba, edges with 4 Ba, 3 Cu and 6 Sc, and corners with 4 Cu and 4 Sc. Through its 4 Se, Cu shares edges with 3 Ba and 4 Sc, and corners with 4 Ba and 2 Cu (Cu–Se–Cu 112°). Through its 6 Se, Sc shares edges with 6 Ba, 4 Cu and 2 Sc, and corners with 4 Ba and 2 Sc (Sc–Se–Sc 141°).", "The relaxed crystal is itself among the listed phases, one from OQMD.", "No moments survive from a start with parallel spins.", "The band gap is indirect, from Γ to the zone-boundary point k = (0, 1, 0). The least direct gap lies at the zone-boundary point k = (0, 1, 0). Here k is in the reciprocal axes of the conventional cell."]}, "run_times": {"relaxation_and_ground_state": ["The learned potential PET-MAD, first guess at the structure, which DFT may not use (24 atoms): 10 s on 4 vCPUs (AMD EPYC).", "r²SCAN single point, 4 runs: from 23 s (12 atoms, 48 k-points, spin-polarised) to 52 s (24 atoms, 20 k-points, spin-polarised) on 4 vCPUs (Intel Xeon), summing to 2.1 min.", "r²SCAN single point (24 atoms, 96 k-points): 23 s on 16 vCPUs (Intel Xeon).", "r²SCAN relaxation, 3 runs: from 8 s (12 atoms, 80 k-points, 2 steps) to 20 s (24 atoms, 40 k-points, 7 steps) on 16 vCPUs (Intel Xeon), summing to 46 s.", "r²SCAN single point with band energies (12 atoms, 96 k-points, bands at 99 k-points): 28 s on 16 vCPUs (Intel Xeon).", "r²SCAN single point with band energies (12 atoms, 96 k-points, bands at 8 k-points): 24 s on 4 vCPUs (Intel Xeon).", "Together these used 37 vCPU-minutes."]}}